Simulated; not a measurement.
{"material": "amorphous SiO₂/largely crystalline HfO₂ with an oxide layer of 75% Rb and 25% Nb", "family": "dipole layers between amorphous silica and largely crystalline hafnia", "design": {"dopant": "Nb", "codopant": "Rb", "share": 75}, "added_cations_1e14_per_cm2": {"Nb": 1.81, "Rb": 5.44}, "method": "Learned potentials made this structure. NEP89 quenched the two films, and PET-MAD relaxed them, and then, with every mass set to 25 u, melted the middle of the stack at 5000 K, held it at 3200 K for 4.5 ps, cooled it to 1400 K in 9 ps and then to 100 K, and relaxed it. r²SCAN at 500 eV (PAW, Γ point, dipole correction) then relaxed it for up to 12 steps, towards 0.12 eV/Å. Atoms tagged 0 stayed where the potentials put them, and those tagged 2 moved as one body. The undoped stacks' and crystalline oxides' values were calculated beforehand in the DFT code, with the same PAW files. A threshold shift is the vacuum step of a blank, which is the same stack with a layer of HfO₂, less this stack's.", "check_against_measurements": "This method missed its check: for six elements, differences between mean shifts were 0.32 V off, where 0.25 was allowed and predicting no change gives 0.44. That supports a large change's direction, and not its size. The other quantities are unchecked. No measured shift was compared for Nb. No measured shift was compared for Rb.", "limits": "There is no silicon channel, gate metal or fixed charge, and the layer was put at the interface by hand. The potentials have no explicit long-range electrostatics. PET-MAD's energies favour large dipoles more than r²SCAN's do, so it probably exaggerates differences between layers. The slab's free faces can set its gap. The melt's height is fixed by an assumed volume for each oxide, which the added thickness mostly repeats.", "note": "This is one small glass. Its step scatters from glass to glass by 0.6 to 1.2 V, depending on the layer, so only the mean of many is a prediction. A state's shares are as the DFT code divides it among the atoms, and another division would give other shares.", "zero_of_the_shifts": "The blank only adds HfO₂ to HfO₂, which should shift nothing, yet its vacuum step lies 0.26 ± 0.05 V from that of the stack with no layer, for an unknown cause. So the zero of these shifts is unsure by about that much, and those from the blank were mostly more negative than the measured ones.", "threshold_shift_of_all_cells_V": {"mean": -1.664, "standard_error": 0.115, "cells": 126, "mean_from_the_stack_with_no_layer": -1.396}, "r2SCAN": {"vacuum_step_hafnia_less_silica_eV": -0.277, "slab_gap_eV": 3.447, "highest_filled_state_shares": {"O": 0.93, "Si": 0.05, "Hf": 0.0, "Rb": 0.01, "Nb": 0.0}, "lowest_empty_state_shares": {"O": 0.34, "Si": 0.01, "Hf": 0.03, "Rb": 0.01, "Nb": 0.62}, "threshold_shift_V": -0.674, "largest_force_left_eV_per_angstrom": 0.39, "dopants": {"Nb": {"effective_coordination_number": 4.08, "oxygen_bond_angstrom": 1.874, "share_of_its_oxygens_on_Si": 0.38, "share_of_its_oxygens_on_Hf": 0.38}, "Rb": {"effective_coordination_number": 6.07, "oxygen_bond_angstrom": 2.921, "share_of_its_oxygens_on_Si": 0.48, "share_of_its_oxygens_on_Hf": 0.52}}, "Si_O_Si_bridges": 45, "oxygens_on_one_Si": 6, "O_O_bonds": 0}, "structure_from_the_learned_potentials": {"cell_angstrom": [10.5, 10.5, 29.0], "elements": "O O O O Si O O Si O O O Si O O Si O O Si O O O O O O O O O O Si O Si O Si O O Si O Si O O O O Si O Si O O Si O O Si Si Si O O Si O O O O O Si Si O Si Si O Si Si Si O O O O O O O O O O Hf Hf Hf Hf Hf O Hf O O Hf Hf O O O O O O O O Hf O O O Hf Hf O Hf O O Hf Hf O Hf O O Hf O O O O O O Hf O O Hf Hf Hf O O Hf Hf Hf O Hf O O O O O O O O O Rb O O O Rb O Nb O O Rb Nb Rb Rb O O Rb", "tags": "0100001010110000100011001011011001110111011010101010100011111110001101102121212122212111221212222211221212211112222121111221121121112222111112211111111111111111", "positions_angstrom": [[1.927, 1.31, 7.428], [9.371, 8.547, 12.655], [3.949, 4.829, 5.657], [0.362, 1.265, 5.307], [1.901, 1.433, 5.795], [4.692, 8.739, 5.173], [7.605, 6.743, 12.135], [2.369, 4.428, 5.787], [0.947, 1.666, 11.766], [0.579, 6.617, 7.231], [2.88, 5.782, 12.705], [6.854, 6.4, 10.722], [9.398, 4.539, 7.008], [5.057, 4.369, 7.858], [8.849, 8.543, 5.853], [2.846, 0.21, 5.281], [2.877, 0.528, 10.477], [0.757, 1.27, 8.544], [10.086, 7.746, 5.131], [2.122, 8.178, 5.652], [1.093, 9.414, 11.792], [2.625, 3.533, 14.074], [7.41, 8.107, 5.22], [7.438, 3.297, 8.233], [5.68, 2.599, 10.065], [5.612, 6.641, 6.466], [4.692, 7.795, 9.046], [2.723, 6.621, 10.314], [5.364, 5.053, 6.427], [1.426, 4.341, 11.128], [5.418, 2.414, 11.708], [6.166, 9.104, 7.291], [8.04, 3.655, 6.756], [4.244, 3.518, 11.926], [9.428, 3.319, 11.441], [9.14, 7.331, 8.886], [9.86, 1.13, 7.74], [1.377, 0.302, 11.026], [4.922, 0.782, 11.958], [0.653, 2.678, 9.369], [2.357, 2.89, 5.233], [9.912, 8.252, 10.01], [7.924, 8.012, 13.187], [6.804, 4.389, 5.946], [3.601, 4.394, 13.132], [1.598, 4.3, 7.242], [3.941, 8.825, 11.342], [5.981, 8.136, 5.983], [7.62, 7.211, 9.528], [1.528, 5.65, 5.032], [4.253, 10.327, 10.85], [9.491, 1.085, 6.153], [6.139, 3.827, 9.059], [8.904, 10.156, 5.701], [3.611, 9.394, 7.479], [0.962, 7.053, 5.714], [6.575, 2.28, 12.777], [0.613, 6.792, 11.893], [9.912, 5.825, 9.051], [0.603, 0.092, 9.615], [6.715, 4.906, 10.123], [10.48, 8.239, 11.537], [4.109, 7.436, 10.495], [8.875, 8.168, 7.427], [4.966, 9.235, 8.37], [0.256, 5.11, 7.746], [5.314, 6.656, 11.194], [0.383, 3.061, 10.979], [3.306, 9.262, 5.879], [1.84, 5.848, 11.451], [5.227, 10.314, 9.533], [8.444, 2.309, 5.933], [2.604, 6.652, 23.906], [2.553, 5.529, 20.358], [2.6, 1.402, 23.909], [5.85, 3.508, 16.3], [6.102, 9.092, 23.964], [8.005, 7.347, 14.671], [4.349, 1.442, 21.954], [4.768, 4.742, 14.222], [9.603, 5.281, 22.434], [4.352, 2.695, 23.538], [0.853, 7.944, 23.536], [9.689, 4.357, 18.416], [7.851, 7.945, 23.536], [3.729, 3.213, 19.556], [9.505, 9.51, 18.349], [9.604, 0.227, 20.284], [7.851, 1.445, 21.954], [0.852, 2.694, 23.537], [0.896, 6.934, 19.908], [2.603, 9.092, 23.968], [2.628, 0.671, 20.121], [0.854, 4.166, 22.148], [0.848, 1.443, 21.952], [2.603, 3.843, 23.966], [9.601, 6.649, 23.906], [7.849, 6.694, 21.951], [7.046, 0.836, 15.469], [0.761, 1.492, 19.697], [6.1, 6.651, 23.906], [9.602, 3.84, 23.959], [2.962, 3.454, 16.736], [2.605, 0.031, 22.439], [6.856, 2.048, 17.204], [6.102, 1.402, 23.909], [6.102, 5.281, 22.435], [10.2, 8.281, 16.859], [0.874, 5.702, 18.32], [7.697, 6.723, 19.841], [4.499, 1.505, 19.77], [7.852, 9.417, 22.148], [6.102, 0.031, 22.439], [9.603, 9.089, 23.96], [6.103, 3.843, 23.963], [7.982, 1.626, 19.954], [4.35, 6.692, 21.949], [6.173, 8.105, 20.082], [4.623, 8.417, 18.106], [2.489, 8.038, 19.74], [6.123, 5.599, 20.3], [4.352, 4.165, 22.149], [4.352, 7.943, 23.536], [5.115, 0.726, 17.943], [3.935, 5.871, 18.084], [7.853, 2.695, 23.537], [6.164, 9.475, 18.615], [8.836, 6.913, 16.514], [4.352, 9.415, 22.15], [0.47, 0.348, 18.082], [2.633, 4.457, 18.58], [4.281, 7.051, 19.664], [9.604, 0.03, 22.437], [0.856, 9.417, 22.15], [2.603, 5.28, 22.436], [7.852, 4.167, 22.147], [6.146, 0.25, 20.346], [7.881, 0.365, 18.269], [9.531, 5.496, 20.274], [9.688, 8.063, 19.697], [4.443, 1.518, 14.771], [9.602, 1.398, 23.909], [0.851, 6.692, 21.952], [6.999, 9.352, 13.093], [2.818, 9.982, 16.898], [0.99, 3.118, 18.509], [9.513, 2.84, 19.934], [8.605, 2.912, 17.382], [8.147, 4.267, 13.678], [8.13, 5.757, 18.095], [4.212, 3.223, 15.426], [9.819, 5.258, 16.231], [7.686, 8.298, 17.84], [0.428, 2.404, 15.658], [5.932, 0.239, 14.126], [8.165, 0.947, 10.356], [1.722, 6.342, 15.574], [4.968, 9.478, 14.863], [6.448, 2.593, 19.165], [5.375, 6.865, 15.943]]}, "structure_after_r2SCAN": {"cell_angstrom": [10.5, 10.5, 29.0], "elements": "O O O O Si O O Si O O O Si O O Si O O Si O O O O O O O O O O Si O Si O Si O O Si O Si O O O O Si O Si O O Si O O Si Si Si O O Si O O O O O Si Si O Si Si O Si Si Si O O O O O O O O O O Hf Hf Hf Hf Hf O Hf O O Hf Hf O O O O O O O O Hf O O O Hf Hf O Hf O O Hf Hf O Hf O O Hf O O O O O O Hf O O Hf Hf Hf O O Hf Hf Hf O Hf O O O O O O O O O Rb O O O Rb O Nb O O Rb Nb Rb Rb O O Rb", "tags": "0100001010110000100011001011011001110111011010101010100011111110001101102121212122212111221212222211221212211112222121111221121121112222111112211111111111111111", "positions_angstrom": [[1.927, 1.31, 7.428], [9.441, 8.45, 12.573], [3.949, 4.829, 5.657], [0.362, 1.265, 5.307], [1.901, 1.433, 5.795], [4.692, 8.739, 5.173], [7.961, 6.358, 12.174], [2.369, 4.428, 5.787], [0.871, 1.74, 11.71], [0.579, 6.617, 7.231], [2.669, 5.313, 13.076], [7.093, 6.318, 10.791], [9.398, 4.539, 7.008], [5.057, 4.369, 7.858], [8.849, 8.543, 5.853], [2.846, 0.21, 5.281], [3.021, 0.665, 10.836], [0.757, 1.27, 8.544], [10.086, 7.746, 5.131], [2.122, 8.178, 5.652], [1.126, 9.493, 11.837], [2.863, 2.724, 14.077], [7.41, 8.107, 5.22], [7.438, 3.297, 8.233], [5.599, 2.651, 9.959], [5.612, 6.641, 6.466], [4.725, 7.834, 9.146], [3.118, 6.536, 10.76], [5.364, 5.053, 6.427], [1.529, 4.382, 10.956], [5.523, 2.552, 11.622], [6.166, 9.104, 7.291], [8.04, 3.655, 6.756], [4.182, 3.443, 11.896], [9.498, 3.528, 11.347], [9.262, 7.339, 8.891], [9.86, 1.13, 7.74], [1.474, 0.379, 11.086], [5.344, 0.875, 11.855], [0.624, 2.694, 9.31], [2.357, 2.89, 5.233], [10.146, 8.235, 9.956], [8.215, 7.597, 13.242], [6.804, 4.389, 5.946], [3.562, 3.957, 13.294], [1.598, 4.3, 7.242], [4.166, 8.948, 11.467], [5.981, 8.136, 5.983], [7.804, 7.226, 9.635], [1.528, 5.65, 5.032], [4.435, 10.453, 10.925], [9.491, 1.085, 6.153], [6.128, 3.848, 9.023], [8.904, 10.156, 5.701], [3.611, 9.394, 7.479], [0.962, 7.053, 5.714], [6.738, 2.879, 12.51], [0.84, 6.828, 11.925], [9.967, 5.803, 9.058], [0.857, 0.104, 9.609], [6.676, 4.964, 10.04], [10.636, 8.226, 11.517], [4.386, 7.524, 10.693], [8.875, 8.168, 7.427], [4.966, 9.235, 8.37], [0.256, 5.11, 7.746], [5.683, 6.884, 11.361], [0.425, 3.16, 10.896], [3.306, 9.262, 5.879], [2.008, 5.751, 11.642], [5.176, 10.377, 9.47], [8.444, 2.309, 5.933], [3.115, 6.13, 23.947], [3.056, 4.978, 20.398], [3.111, 0.88, 23.95], [6.236, 2.763, 16.057], [6.613, 8.57, 24.006], [8.561, 6.936, 14.689], [4.86, 0.92, 21.996], [4.701, 4.291, 14.423], [10.114, 4.758, 22.476], [4.863, 2.173, 23.58], [1.364, 7.422, 23.578], [10.18, 3.877, 18.387], [8.362, 7.422, 23.578], [4.169, 2.64, 19.656], [9.993, 9.031, 18.431], [10.089, -0.269, 20.324], [8.362, 0.922, 21.995], [1.363, 2.172, 23.579], [1.418, 6.402, 19.951], [3.114, 8.57, 24.01], [3.097, 0.104, 20.155], [1.365, 3.644, 22.19], [1.359, 0.921, 21.994], [3.114, 3.321, 24.008], [10.112, 6.126, 23.948], [8.36, 6.172, 21.993], [7.363, 0.05, 15.701], [1.234, 1.002, 19.742], [6.611, 6.129, 23.948], [10.113, 3.318, 24.001], [3.485, 2.755, 16.806], [3.116, -0.492, 22.481], [7.328, 1.536, 17.225], [6.613, 0.88, 23.95], [6.613, 4.759, 22.477], [10.771, 7.844, 16.929], [1.399, 5.176, 18.36], [8.233, 6.216, 19.899], [4.95, 0.93, 19.817], [8.363, 8.895, 22.19], [6.613, -0.491, 22.48], [10.114, 8.566, 24.001], [6.614, 3.32, 24.005], [8.432, 1.113, 20.002], [4.861, 6.17, 21.991], [6.767, 7.62, 20.152], [5.215, 7.747, 18.191], [3.02, 7.475, 19.736], [6.634, 5.097, 20.309], [4.863, 3.643, 22.19], [4.863, 7.421, 23.578], [5.551, 0.136, 18.014], [4.448, 5.252, 18.139], [8.364, 2.173, 23.578], [6.671, 8.933, 18.642], [9.402, 6.496, 16.529], [4.863, 8.893, 22.191], [0.928, -0.109, 18.127], [3.12, 3.886, 18.643], [4.834, 6.446, 19.719], [10.115, -0.492, 22.478], [1.367, 8.895, 22.191], [3.114, 4.758, 22.478], [8.363, 3.645, 22.189], [6.649, -0.258, 20.383], [8.382, -0.092, 18.3], [10.038, 4.97, 20.289], [10.217, 7.553, 19.744], [4.704, 0.68, 14.764], [10.114, 0.876, 23.951], [1.362, 6.169, 21.993], [7.021, 8.712, 13.31], [3.199, 9.207, 17.287], [1.461, 2.605, 18.52], [9.954, 2.324, 19.866], [9.025, 2.496, 17.269], [8.661, 3.954, 13.83], [8.648, 5.313, 18.092], [4.511, 2.511, 15.359], [10.375, 4.85, 16.267], [8.247, 7.853, 17.842], [0.829, 1.67, 15.76], [6.069, -0.688, 14.634], [8.213, 1.199, 10.51], [2.422, 6.061, 15.86], [5.302, 8.514, 15.505], [6.919, 2.082, 19.142], [6.116, 5.859, 16.188]]}, "run_times": ["melt and quench of 2 cells with the learned potential PET-MAD, 64 runs (160 atoms): 2,134 to 6,205 s each on 4 vCPUs (AMD EPYC, Intel Xeon).", "r²SCAN relaxation, 126 runs (160 atoms): 122 to 906 s each on 16 vCPUs (AMD EPYC, Intel Xeon).", "HSE06 single point, 4 runs (160 atoms): 405 to 897 s each on 16 vCPUs (AMD EPYC, Intel Xeon)."]}